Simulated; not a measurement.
{"formula": "Ti2VMo2", "space_group": "R-3m", "property": "relaxed structure and formation energy", "method": {"name": "r²SCAN", "program": "dft", "known_error": "On magnetic metals in our tests, it missed measured formation enthalpies by 0.08 eV per atom and volumes by 2% on average. Its competing phases and elements may have used any of our builds. Put on one zero, their energies agreed within 0.13 meV per atom in nine of ten, but about one magnetic run in fifty ended in another state."}, "notes": ["A learned potential took the relaxation's first steps, and DFT finished it. No distortion of lower symmetry was looked for, except any that an order of spins or orbitals brings, so the crystal may be unstable against one.", "The hull is built from a list of measured and predicted phases of these elements, in the same method. Most of those were relaxed by a learned potential and then loosely by DFT, which in a few left the potential's cell as it was.", "In our tests the cohesive energies of 22 transition metals missed by 0.4 eV per atom on average, and a compound carries its elements' errors in proportion.", "The states at the Fermi level are averaged over about 0.1 eV.", "The formation energy is relative to ω-Ti (lower in r²SCAN than its usual form), bcc V and bcc Mo.", "Our list of phases has no other structure of this formula, so none was compared."], "caution": "Some of these results are doubtful; see the notes after them.", "structure": {"cell": {"a": 4.422, "c": 13.645}, "sites": [["Ti", "6c", 0, 0, 0.2076], ["V", "3a", 0, 0, 0], ["Mo", "6c", 0, 0, 0.4047]], "relaxed_in": "r²SCAN", "before_relaxation": {"source": "a calculated one from the Alexandria database", "space_group": "R-3m", "cell": {"a": 4.437, "c": 13.683}, "sites": [["Ti", "6c", 0, 0, 0.2068], ["V", "3a", 0, 0, 0], ["Mo", "6c", 0, 0, 0.404]]}}, "values": {"formation_energy_eV_per_atom": -0.067, "energy_above_hull_meV_per_atom": 41, "cohesive_energy_eV_per_atom": 5.13, "band_gap_eV": 0.0, "states_at_fermi_level_per_eV_per_atom": 1.1, "unenhanced_sommerfeld_coefficient_mJ_per_K2_per_mol_of_atoms": 2.59, "density_g_per_cm3": 7.3, "volume_Å3_per_atom": 15.41, "magnetic_order": "ferrimagnetic", "kind_of_order_is_decided_in_this_method": false, "net_moment_μB_per_formula_unit": 0.62, "dimensions_of_bonding": 3, "is_polar": false, "nearest_neighbours_Å": {"Mo–Mo": 2.6, "Ti–Mo": 2.66, "V–Mo": 2.73}, "neighbours": {"Ti": "7 Mo (3 at 2.66, 1 at 2.69 and 3 at 3.16 Å), 3 Ti at 2.79 Å and 4 V (1 at 2.83 and 3 at 3.08 Å)", "V": "6 Mo at 2.73 Å and 8 Ti (2 at 2.83 and 6 at 3.08 Å)", "Mo": "4 Mo (1 at 2.60 and 3 at 3.21 Å), 7 Ti (3 at 2.66, 1 at 2.69 and 3 at 3.16 Å) and 3 V at 2.73 Å"}, "lowest_mixture_of_other_formulas": [{"formula": "Ti3Mo2", "space_group": "R-3m", "share_of_atoms": 0.667, "formation_energy_eV_per_atom": -0.101, "structure_is_by_analogy": true}, {"formula": "V3Mo2", "space_group": "R-3m", "share_of_atoms": 0.333, "formation_energy_eV_per_atom": -0.121, "structure_is_by_analogy": true}], "energy_above_that_mixture_meV_per_atom": 41}, "notes_on_the_results": {"notes": ["The relaxed crystal is itself among the listed phases, one from Alexandria.", "The magnetic order is undecided, since the lowest states are too close to rank with confidence. DFT often gives a metal weak moments that the real one lacks, so this one's may not be real."]}, "run_times": {"relaxation_and_ground_state": ["The learned potential PET-OMat, first guess at the structure, which DFT may not use (5 atoms): 8 s on 4 vCPUs (Intel Xeon).", "r²SCAN single point, 10 runs: from 4 s (5 atoms, 100 k-points, spin-polarised) to 1.8 min (10 atoms, 256 k-points, spin-polarised, light settings) on 4 vCPUs, summing to 3.9 min.", "r²SCAN single point (10 atoms, 256 k-points, spin-polarised, light settings): 15 s on 16 vCPUs (AMD EPYC).", "r²SCAN relaxation (5 atoms, 675 k-points, spin-polarised, 5 steps): 39 s on 4 vCPUs (Intel Xeon Platinum 8259CL).", "r²SCAN relaxation (5 atoms, 11×11×11 k-mesh, 6 steps): 7 s on 16 vCPUs (AMD EPYC).", "r²SCAN single point, 2 runs (spin-polarised, light settings): 43 s (10 atoms, 224 k-points) and 95 s (5 atoms, 448 k-points) on 4 vCPUs.", "r²SCAN single point (10 atoms, 224 k-points, spin-polarised, light settings): 19 s on 16 vCPUs (Intel Xeon).", "r²SCAN single point with band energies (5 atoms, 11×11×11 k-mesh, bands at 292 k-points, spin-polarised): 14 s on 16 vCPUs (AMD EPYC).", "Together these used 42 vCPU-minutes."]}}